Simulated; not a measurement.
{"formula": "ZrO2", "space_group": "P4_2/nmc", "property": "point defect", "of": {"defect": "Y on Zr's site"}, "method": {"name": "r²SCAN supercell at one k-point, searched from several starting structures in PBEsol, corrected for its size, and set against HSE06's band edges, with the energies of the states that are stable or nearly so from a larger supercell of 144 atoms", "program": "VASP 6.6.1, with our DFT code for the band edges and the permittivity, and pydefect 0.10.1 for the correction", "known_error": "Twenty-four acceptors' levels were 0.26 eV from measured ones on average, and mostly too deep; formation energies were 0.5 eV off for Schottky and Frenkel pairs, nearly all in halides, and a like calculation of neutral oxygen vacancies was 0.8 eV off; those tests had no larger supercell, with which 21 acceptors' error fell from 0.22 to 0.16 eV."}, "notes": ["Charges from +1 to −1 were calculated, in a supercell of 60 atoms whose images lie 9.6 Å apart. There, at one mean-value k-point, away from Γ, VASP relaxed eleven defect structures with PBEsol, and then, with r²SCAN, the best at each charge that the defect held. A relaxation stops, often at its first step in the second functional, once it is predicted to gain under 4 meV more in the first or 8 meV in the second, and that gain is counted. One that runs out of steps may have up to 50 meV left. The size correction (after Kumagai and Oba) uses a static permittivity of 18 to 75 by axis.", "The remaining notes are on the crystal's structure and ground state.", "The gap in r²SCAN is typically 20 to 30% too narrow, by our tests."], "caution": "Some of these results are doubtful; see the notes after them.", "values": {"host_band_gap_eV": 5.71, "stable_charges": [1, -1], "transition_levels": [{"charges": "+1/-1", "above_valence_band_eV": 1.12, "below_conduction_band_eV": 4.58}], "formation_energy_with_fermi_level_at_valence_band_top_eV": {"+1": 0.69, "-1": 2.94}, "formation_energy_with_fermi_level_in_mid_gap_eV": 0.08, "growth_for_these_energies": {"favours_the_defect": "most", "chemical_potentials_from_elements_at_0_K_eV": {"Y": -8.46, "Zr": -8.95}, "in_equilibrium_with": ["O₂ gas at 1000 K and 1 bar", "solid Y₂Zr₄O₁₁ from our own calculations"]}}, "structure": {"origin_choice": 2, "cell": {"a": 3.601, "c": 5.228}, "sites": [["Zr", "2a", 0.75, 0.25, 0.75], ["O", "4d", 0.25, 0.25, 0.0532]], "relaxed_in": "r²SCAN", "starting_structure": "a calculated one from the Materials Project"}, "ground_state": {"method": "r²SCAN", "program": "our DFT code", "energy_above_hull_meV_per_atom": 27, "magnetic_order": "none"}, "notes_on_the_results": {"notes": ["Aligned by the mean electrostatic potential, HSE06's valence-band top lies 0.73 eV below r²SCAN's, and its conduction-band bottom 0.39 eV above r²SCAN's, whose gap is 4.59 eV with the supercell's settings. Unless it is said below, a deep level stays put while those edges move, so its depth changes by that edge's shift.", "With r²SCAN, VASP also relaxed the states that are stable or nearly so in a larger supercell, of 144 atoms whose images lie 12.7 Å apart, and corrected them likewise. That changed their energies by −0.11 eV at +1, +0.02 eV at 0 with the hole trapped and +0.02 eV at −1. The results include those changes, while the structures, the relaxation that follows a capture and any other state's energy are the first cell's. Counting from the valence-band top, the first cell alone gave (+1/−1) at 1.06 eV.", "The level (+1/−1) takes more than one electron at once (negative U), and there the charge 0 lies 0.35 eV higher with its hole self-trapped (and its self-interaction taken out).", "At a charge of −1, it has 8 O at 2.22 to 2.42 Å, where Zr had 8 O at 2.07 to 2.40 Å. At a charge of +1, it has 7 O at 2.14 to 2.37 Å, where Zr had 8 O at 2.07 to 2.40 Å, and lies 0.3 Å off the site, and one O atom has moved 1.2 Å off its site.", "The following capture's numbers are only for information, and aren't settled, since one of its two states is never stable. At a charge of 0 the defect can capture an electron from the conduction-band bottom, which frees 4.93 eV. The atoms then move, by 2.8 amu^½ Å in mass-weighted distance, and give 1.43 eV to phonons, so the emission peaks at 3.50 eV. Of that relaxation, 0.38 eV is the correction for the cell's size, mostly for the ions' polarisation beyond it. The motion and its forces are only those within the cell. By the forces that set off that motion, the phonons' mean energy is 56 meV, and so the Huang–Rhys factor is 26. That makes the band 0.67 eV wide at half its height in the cold, and 0.75 eV at 300 K. The two states' parabolas cross 2.1 eV up, which is the classical barrier to capture without light. Any error in HSE06's gap passes into these energies. This capture is at the level (0/−1), 0.77 eV above the valence-band top and 4.93 eV below the conduction-band bottom. That isn't among the levels above, since the state at a charge of 0 misses being stable by 0.35 eV where it comes nearest. In that state the hole traps itself. It is shared by two O, which close from 2.58 to 2.24 Å and hold 41% and 35% of its orbital.", "With the Fermi level at the valence-band top, the formation energy is 2.16 eV at a charge of 0. By these runs that charge is never stable.", "O₂ is taken as no richer than at 1000 K and 1 bar, and all else is at 0 K. With the Fermi level less than 2.77 eV below the conduction-band bottom its energy is below zero, so it would form until it had pushed the Fermi level back.", "This Y has no valence electron left to give once the defect's charge is −1, so at +1 the further holes are on the host's atoms, some of which may have formed a new bond. Only the nearest neighbours are listed, so longer bonds may be left out. Where Y has a partly filled d shell, its levels are less sure, since r²SCAN misplaces such a shell. HSE06 often makes so wide a gap too narrow, by a few tenths of an eV or, in the widest, by over 2 eV, so levels may lie further from one edge or both than is given, and one just inside the true gap may be missed. The edges' error also passes into the formation energies of charged states, and of those with a shallow or localised carrier.", "The remaining notes are on the crystal's structure and ground state.", "The crystal lies 27 meV per atom above another structure of this formula, a measured one (COD 2300296) in space group P2_1/c."]}, "run_times": {"this_property": ["Our DFT code, r²SCAN single point (6 atoms, 150 k-points): 6 s on 4 vCPUs (Intel Xeon).", "Our DFT code, HSE06 single point with band energies (6 atoms, 72 k-points, bands at 4 k-points): 11 s on 16 vCPUs (AMD EPYC).", "Our DFT code, r²SCAN single point with band energies (6 atoms, 256 k-points, bands at 4 k-points): 9 s on 4 vCPUs (Intel Xeon).", "Our DFT code, r²SCAN DFPT Γ-point phonons, permittivity and Born charges with their ground state (6 atoms, 150 k-points, further k-points of its own for the field's response): 19 s on 4 vCPUs (AMD EPYC).", "pydefect, finite-size charge corrections, 19 runs: 2 to 3 s each on 4 vCPUs (Intel Xeon), summing to 39 s.", "Its runs, timed or not, include those on the perfect crystal, and any on an element, but not those behind its hull of competing phases."]}}